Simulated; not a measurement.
{"film": "amorphous In–Ga–Zn oxide (In:Ga:Zn = 1:4:1)", "defect": "one H in an oxygen vacancy", "method": "Plane-wave PAW DFT in VASP 6.6.1, with the potentials In_d, Ga_d_GW, Zn, O and H, at 450 eV, in a periodic amorphous cell of about 72 metal atoms, made self-consistent at the one k-point (¼, ¼, ¼). Each run begins with a rough one in PBEsol, which in a charged cell gives a BRMIX warning, as it starts from neutral atoms. Every run is a single point at a structure that r²SCAN relaxed in our DFT code, in a cell that a learned potential had quenched. A defect's structure is a minimum from a search about one site. It needn't be the lowest there, nor its charge the stable one. The cell has one defect for about 100 O, and a uniform background cancels any charge. Its O are matched to the perfect film's by the least movement, which also names any vacant site, and a distance from the defect is from the nearest of that site and its H. r²SCAN and LAK are meta-GGAs, and HSE06 is a screened hybrid. A quadrupole coupling, as NMR sees it, is C_Q = eQV_zz/h, where V_zz is the largest principal value in size of the electric field gradient at the nucleus, with the atoms at rest and no spin. η is that tensor's asymmetry, from 0 to 1, and near 1 the sign of C_Q means little. Q is 2.85783 for ²H, −25.58 for ¹⁷O, 772 for ¹¹⁵In, 107 for ⁷¹Ga and 122 for ⁶⁷Zn, in mb (Pyykkö, Mol. Phys. 116, 1328, 2018), the last good to 8%. The cores are frozen, so their polarisation is left out. The atoms described are any H, any hydroxyl's O, the nearest metal to any H on metal and, where electrons are trapped, the nearby metal or pair of metals whose spheres gain most s electrons in r²SCAN. Beside an H, those must also match the metals that hold the electrons in our DFT code. If that leaves no O or no metal, the most changed one is added, which is that within 4 Å whose 1s level the defect moves most, up or down. In, Ga and Zn count as bonded to O within 2.65, 2.35 and 2.5 Å, and to H within 2.45, 2.2 and 2.25, and H to O within 1.3.", "film's_making": "The film is modelled by 8 cubic, periodic and stoichiometric cells of 174 atoms, with no surface and no hydrogen of their own. A learned potential cooled each from a melt, at 10 K/ps from 1,900 to 700 K, at no pressure. r²SCAN relaxed the cells to zero pressure, though a cube keeps a shear stress of about 1 GPa, and aged them: it put a vacancy (neutral, and +2) or a proton at each O, or a hydride beside each metal atom, relaxed, undid that and relaxed again, and kept any form that was over 0.04 eV lower with no O–O or metal–metal bond. A wider search can still find lower ones. A sputtered or ALD film isn't made so, and its structure may differ.", "known_errors": "Against PySCF's r²SCAN with all electrons in 11 small molecules, the gradients at In, Ga and Zn were on average 10 to 12% too small with the usual potentials, and 2 to 4% with semicore ones, which free the next s and p shells. With either they were about 4% too small at O, and 3% too large at H. In four cells of amorphous InGaZnO₄, semicore potentials raised In's by 10%, Ga's by 9% and Zn's by 4%. No value here is corrected for that. In five defects' cells with the usual potentials, a cutoff of 600 eV or four k-points moved an element's in r²SCAN by under 1% on average. No larger cell was tried, and no second code has repeated a film.", "lab_check": "Against seven measured couplings of Zn, Ga and O in crystalline oxides and hydroxides, r²SCAN's median miss was 20%, which misses our bar of 15%, LAK's 20% and HSE06's 18%. r²SCAN's were 20 to 26% too small at three Ga, 43% at the one Zn, and up to 17% too large at three O. With semicore potentials, which we tried afterwards, its median miss was 18%. We found none at In or H, or in a film.", "series": "Quadrupole couplings: single H atoms in oxygen vacancies in amorphous In–Ga–Zn oxide (In:Ga:Zn = 1:4:1)", "cell": {"name": "cell 4, site 112", "atoms_with_no_defect": "In12 Ga48 Zn12 O102", "side_Å": 12.87, "film's_density_g/cm³": 5.53}, "charge": "+1", "hydrogen_is": "H on metal", "metals_about_the_vacant_site_in_the_perfect_film": "Ga2Zn", "atoms_within_4_Å_of_the_defect_or_described_below,_by_their_numbers_in_this_cell,_xyz_in_Å": "the vacant site: 0.03 -0.06 -0.05; H 173: 0.00 0.00 0.00; Zn 69: -0.81 -1.35 -0.38; Ga 53: 0.65 1.55 0.16; O 134: 0.17 1.90 -1.71; O 100: 0.28 1.35 2.16; O 153: 2.51 1.26 0.33; O 91: -0.90 -1.50 2.27; O 144: 2.20 -1.23 1.51; O 126: 0.13 -2.99 0.29; Ga 36: -1.09 0.29 2.77; O 113: -2.74 -1.34 -0.55; Ga 51: 0.82 -2.32 1.94; O 106: -0.82 -2.32 -2.16; Ga 54: 3.32 -0.46 0.32; O 85: 0.15 3.37 0.39; O 160: -2.73 0.55 1.97; Ga 27: -3.62 -0.72 0.90; Ga 50: 0.59 -3.49 -1.80; Ga 31: -0.33 3.64 -1.42; Zn 68: 0.52 1.57 -3.63", "nuclei": [{"nucleus": "²H of atom 173", "is": "an H on metal", "neighbours_(and_how_many_O_each_metal_has)": "Zn at 1.62 Å (3 O), Ga at 1.68 Å (4 O); nearest O at 2.56 and 2.56 Å", "C_Q_MHz": {"r²SCAN": 0.11, "LAK": 0.114, "HSE06": 0.113}, "η": {"r²SCAN": 0.02, "LAK": 0.02, "HSE06": 0.02}}, {"nucleus": "¹⁷O of atom 134", "is": "the most changed O within 4 Å", "neighbours_(and_how_many_O_each_metal_has)": "Ga at 1.83 Å (4 O), Ga at 1.96 Å (4 O), Zn at 1.98 Å (4 O)", "from_the_defect_Å": 2.56, "in_the_perfect_film": "Ga at 1.87 Å (4 O), Zn at 2.02 Å (4 O), Ga at 2.15 Å (5 O), Zn at 2.20 Å (4 O)", "moved_from_there_Å": 1.18, "in_the_perfect_film_in_r²SCAN": {"C_Q_MHz": -3.97, "η": 0.16}, "C_Q_MHz": {"r²SCAN": 5.2, "LAK": 4.77, "HSE06": 5.4}, "η": {"r²SCAN": 0.23, "LAK": 0.2, "HSE06": 0.23}}, {"nucleus": "⁶⁷Zn of atom 69", "is": "the nearest metal to an H on metal", "neighbours": "O at 1.94, 2.01 and 2.03 Å; H at 1.62 Å; nearest metal Ga at 2.92 Å", "from_the_defect_Å": 1.57, "in_the_perfect_film": "O at 1.94, 1.98, 2.02 and 2.17 Å; nearest metal In at 3.19 Å", "moved_from_there_Å": 1.74, "in_the_perfect_film_in_r²SCAN": {"C_Q_MHz": 20.8, "η": 0.65}, "C_Q_MHz": {"r²SCAN": 19.5, "LAK": 19.9, "HSE06": 20.3}, "η": {"r²SCAN": 0.41, "LAK": 0.4, "HSE06": 0.41}}], "other_atoms_within_4_Å": {"columns": "the atom (and its neighbours), its distance from the defect in Å, C_Q in MHz in the perfect film in r²SCAN, the same here in r²SCAN, LAK and HSE06, and η here in r²SCAN", "rows": ["Ga 53 (4 O and 1 H, was 4 O) 1.68 -13.5 11.4 11.4 11.8 0.62", "O 100 (Ga3) 2.56 4.84 5.45 5.10 5.66 0.38", "O 153 (Ga3) 2.83 5.83 6.55 6.15 6.74 0.28", "O 91 (Ga3) 2.86 5.80 4.71 4.53 4.83 0.43", "O 144 (Ga3) 2.91 6.46 5.53 5.18 5.69 0.76", "O 126 (InGa2Zn, was InGa2) 2.96 3.75 4.65 4.34 4.84 0.11", "Ga 36 (4 O) 2.99 -15.0 11.2 11.3 11.8 0.44", "O 113 (InGaZn) 3.09 5.16 4.84 4.51 4.99 0.54", "Ga 51 (5 O, was 4 O) 3.12 -19.5 -11.2 -11.3 -11.8 0.79", "O 106 (In2GaZn) 3.21 -2.98 1.77 1.73 1.86 0.52", "Ga 54 (4 O) 3.33 -22.6 -25.5 -25.4 -26.6 0.52", "O 85 (InGa2) 3.40 5.46 3.64 3.34 3.84 0.69", "O 160 (Ga3) 3.41 5.23 5.41 4.95 5.68 0.03", "Ga 27 (4 O) 3.80 23.3 23.6 23.6 24.3 0.58", "Ga 50 (5 O) 3.89 13.3 -13.4 -13.5 -14.0 0.67", "Ga 31 (4 O) 3.92 11.1 -19.6 -19.6 -20.5 0.52", "Zn 68 (4 O) 3.97 31.7 22.6 23.1 23.1 0.39"]}, "run_times": ["r²SCAN ground state, with core levels and field gradients, in VASP, 2 runs (174 atoms): 909 to 962 s each on 16 vCPUs (AMD EPYC, Intel Xeon).", "LAK ground state, with core levels and field gradients, in VASP (174 atoms): 1,076 s on 16 vCPUs (AMD EPYC).", "HSE06 ground state, with core levels and field gradients, in VASP (174 atoms): 4,224 s on 16 vCPUs (AMD EPYC)."]}